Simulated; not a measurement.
{"what": "The least recoil energy that knocks Cl off a surface, as in sputtering and in the ion step of plasma atomic layer etching", "surface": "Si(111), with one H on each top Si atom, then modified (added HCl: 1 in the cell, or 0.9 per nm²)", "kick": "It's given to the Cl atom, along the outward normal.", "series": "Other records change the material, its ending, the modifier, its coverage, the kicked atoms or the angle.", "method": "Born–Oppenheimer molecular dynamics in plane-wave PAW DFT, with r²SCAN in VASP, a cutoff of 400 eV and no dipole correction. It has a shifted 2×2 mesh, Gaussian smearing of 0.08 eV, whose free energy it follows, and the PAW files Cl, H and Si.", "search": "The kicked atoms are given one common velocity, and the rest start still, at 0 K. Velocity Verlet moves them on VASP's forces, with no thermostat and a time step that keeps each move under about 0.1 Å. As bonds stretch, the electrons are solved again from spin-polarised starts, and a lower state is taken. A trial near the threshold then goes back to about where that state became the lower. The energy that it still gains is added to the outward motion of the kicked atoms and their ligands. A trial ends once the leading atom has turned back, or has come clear, with whatever it carries, by 2.5 Å more than the covalent radii's sum and at least 4 Å, or by 0.8 Å less once it's over the whole slab and pulled by under 0.2 eV/Å. One that does neither in 1.6 ps or 700 steps, or that nears the slab's next image, counts as not leaving. One that is clear counts as leaving if it has energy to spare. That is its kinetic energy along the normal, less the binding that remains and the numerical drift of the total energy, of which a hot molecule, or one with atoms that weren't kicked, is charged only its rise's share. The binding comes from the slab and the fragment calculated apart, each neutral and as it stands. Kicks are tried until one that takes it off and one that doesn't lie within 6%. That assumes that a stronger kick never does less, which can fail where the atom runs into others or can take them with it. Where that seemed likely, a weaker kick was tried too.", "limits": "This is one site and one direction, and counts only the first flight. What leaves is taken to be neutral, and the electrons stay in their lowest state that was found. Their total spin is free to change, which a real flight may be too quick for, and would then cost more. There are no vibrations, which would spread the threshold, and no spin–orbit coupling, which would lower it for a heavy open-shell atom. It isn't the ion energy at which sputtering begins, since an ion passes on only part of its energy, and that has to be turned outwards.", "check_against_measurements": "Three thresholds in r²SCAN were checked against electron-beam damage. A threshold's largest part is the energy to free an atom, which was checked by 24 elements' cohesive energies, without zero-point or spin–orbit terms. In r²SCAN those are a mean of 0.36 eV (6%) off, and the differences between elements 0.51 eV (25%), of which 94% have the right sign. The three thresholds meet the marks that were set beforehand, but those differences miss theirs, of 20%, so a comparison between elemental solids is rough. Its bonds to other elements weren't checked.", "slab": "ClH₁₉Si₅₄, over 115 Å². The slab was cut from the bulk crystal, with 3 bilayers and an H-capped back. The lowest bilayer and its H are held. The modified layer is the lowest, in r²SCAN+rVV10 in our DFT code, of those that learned potentials proposed after 3,939 trial structures. A plasma leaves a layer that is less ordered, and often thicker. Its lattice is r²SCAN+rVV10's, from our DFT code. Its free atoms were relaxed in r²SCAN in VASP, to a largest force of 0.02 eV/Å.", "threshold_in_r²SCAN": {"eV": 4.77, "between_eV": [4.646, 4.902], "found": "where the spare energy vanishes, by interpolation", "the_Cl_leaves_just_above_it_as": "Cl", "ratio_to_the_frozen_removal_energy": 1.15}, "the_kicked_atoms": {"about": "In r²SCAN, before the kick. Bonds are judged by distance, up to 1.25 times the covalent radii's sum, but none is counted between a compound's cations, and only one for an H on a non-metal. Bader's charges scatter by about 0.1 e between like atoms, and divide a bond between the host's own atoms unreliably.", "kicked_mass_Da": 35.5, "depth_of_the_Cl_under_the_highest_atom_Å": 0.15, "bonds_to_the_rest_Å": {"Cl–Si": [2.09]}, "Bader_charges_e": {"the_kicked_Cl": -0.76, "mean_of_the_atoms_that_hold_it": {"Si": 0.6}}, "the_slab's_gap_on_these_k_points_eV": 1.52}, "frozen_removal_energy": {"about": "The energy to take the kicked atoms far away with every atom frozen, theirs and the slab's, as single points on the r²SCAN structure. The slab and the free atoms are each neutral, and each the lowest that a few starting spins led to. The other methods start from r²SCAN's electronic states, and only rVV10 has long-range dispersion. Nothing relaxes, so it's more than a desorption energy.", "eV": {"r²SCAN": 4.16, "r²SCAN+rVV10": 4.27, "PBEsol": 4.43, "RPBE": 3.9, "HSE06": 4.16}, "the_methods": "agree that it costs energy", "spread_eV": 0.53, "spread_%_of_r²SCAN's": 12.6, "moments_in_r²SCAN_μB": {"free Cl": 1, "the slab that is left": 1.0}}, "trials_in_r²SCAN": [{"kick_eV": 4.646, "outcome": "Cl comes clear, but would fall back", "after_fs": 114, "steps_calculated": 53, "highest_rise_Å": 2.85, "kinetic_energy_along_the_normal_eV": 0.31, "binding_that_remains_eV": 0.43, "spare_eV": -0.16, "gained_by_changes_of_spin_state_eV": 0.01, "drift_of_the_total_energy_%_of_the_kick": 1.1}, {"kick_eV": 4.902, "outcome": "Cl leaves", "after_fs": 98, "steps_calculated": 46, "highest_rise_Å": 2.87, "kinetic_energy_along_the_normal_eV": 0.62, "binding_that_remains_eV": 0.41, "spare_eV": 0.16, "gained_by_changes_of_spin_state_eV": 0.01, "drift_of_the_total_energy_%_of_the_kick": 0.9}, {"kick_eV": 6.13, "outcome": "Cl leaves", "after_fs": 68, "steps_calculated": 34, "highest_rise_Å": 2.83, "kinetic_energy_along_the_normal_eV": 2.02, "binding_that_remains_eV": 0.4, "spare_eV": 1.57, "gained_by_changes_of_spin_state_eV": 0.01, "drift_of_the_total_energy_%_of_the_kick": 0.9}], "the_slowest_flight_that_left": {"about": "In r²SCAN, after the kick of 4.902 eV. The rise, the kinetic energy and the pull are along the normal, for the centre of mass of the kicked atoms with any ligands that hung on them, less any that have broken away. Their moment is that within the PAW spheres, which hold only part of it.", "columns": ["fs", "rise_Å", "kinetic_energy_eV", "the_cell's_potential_energy_eV", "pull_back_eV_per_Å", "moment_μB"], "rows": [[10.28, 0.51, 3.95, 0.92, 2.59, 0.0], [22.81, 1.04, 2.65, 2.1, 2.23, 0.0], [38.21, 1.56, 1.63, 3.08, 1.69, 0.0], [55.81, 2.02, 1.01, 3.74, 0.94, 0.36], [80.01, 2.53, 0.71, 4.07, 0.35, 0.43]], "hardest_pull_eV_per_Å": 2.6, "at_a_rise_of_Å": 0.6, "as_Cl_comes_clear": {"angle_from_the_normal_deg": 0, "kinetic_energy_of_its_sideways_motion_eV": 0.0, "kinetic_energy_of_the_slab_eV": 0.2, "largest_move_of_an_atom_of_the_slab_Å": 0.33}}, "least_energy_of_a_particle_that_could_give_the_kick": {"about": "By the kinematics of one elastic head-on collision, from the r²SCAN threshold. They hold only for one direct hit from behind the atom, as by an electron that has crossed a thin foil, and aren't thresholds for a plasma's ions.", "an_ion_eV": {"He": 13.1, "Ne": 5.16, "Ar": 4.79, "Kr": 5.71, "Xe": 7.13}, "an_electron_keV": 72.1}, "tests_of_the_method": {"The frozen removal energy in r²SCAN on a Γ-centred 3×3 mesh": {"eV": 4.16, "difference_eV": 0.0, "difference_%": 0.0}}, "structure": {"about": "In Å, with atoms counted from 0.", "cell": [[11.531, 0.0, 0.0], [-5.766, 9.986, 0.0], [0.0, 0.0, 24.7]], "symbols": ["Si", "Si", "Si", "Si", "Si", "Si", "Si", "Si", "Si", "Si", "Si", "Si", "Si", "Si", "Si", "Si", "Si", "Si", "H", "H", "H", "H", "H", "H", "H", "H", "H", "Si", "Si", "Si", "Si", "Si", "Si", "Si", "Si", "Si", "Si", "Si", "Si", "Si", "Si", "Si", "Si", "Si", "Si", "Si", "Si", "Si", "Si", "Si", "Si", "Si", "Si", "Si", "Si", "Si", "Si", "Si", "Si", "Si", "Si", "Si", "Si", "H", "H", "H", "H", "H", "H", "H", "H", "H", "Cl", "H"], "positions": [[1.922, 7.767, 3.496], [5.766, 1.11, 3.496], [3.844, 4.438, 3.496], [5.766, 7.767, 3.496], [9.609, 1.11, 3.496], [7.687, 4.438, 3.496], [-1.922, 7.767, 3.496], [1.922, 1.11, 3.496], [0.0, 4.438, 3.496], [0.0, 6.658, 4.28], [3.844, 0.0, 4.28], [1.922, 3.329, 4.28], [3.844, 6.658, 4.28], [7.687, 0.0, 4.28], [5.766, 3.329, 4.28], [-3.844, 6.658, 4.28], [0.0, 0.0, 4.28], [-1.922, 3.329, 4.28], [1.922, 7.767, 2.0], [5.766, 1.11, 2.0], [3.844, 4.438, 2.0], [5.766, 7.767, 2.0], [9.609, 1.11, 2.0], [7.687, 4.438, 2.0], [-1.922, 7.767, 2.0], [1.922, 1.11, 2.0], [0.0, 4.438, 2.0], [3.843, 6.654, 6.638], [7.682, 0.002, 6.637], [5.761, 3.331, 6.63], [-3.858, 6.667, 6.619], [-5.762, 9.988, 6.637], [-1.922, 3.316, 6.617], [0.014, 6.667, 6.618], [3.843, 0.002, 6.631], [1.925, 3.331, 6.629], [1.915, 5.546, 7.426], [-0.007, 8.873, 7.426], [3.843, 2.219, 7.425], [5.772, 5.546, 7.426], [3.843, 8.878, 7.415], [7.686, 2.228, 7.417], [-1.922, 5.549, 7.322], [-3.837, 8.873, 7.427], [0.001, 2.228, 7.416], [5.789, 5.551, 9.778], [3.843, 8.868, 9.766], [7.69, 2.245, 9.767], [-1.923, 5.546, 11.231], [-3.834, 8.855, 9.778], [-0.004, 2.246, 9.768], [1.896, 5.551, 9.779], [-0.012, 8.855, 9.778], [3.843, 2.221, 9.778], [3.843, 4.451, 10.519], [1.921, 7.769, 10.541], [5.773, 1.102, 10.522], [7.584, 4.381, 10.769], [5.765, 7.769, 10.54], [9.608, 1.113, 10.491], [0.102, 4.38, 10.769], [-1.923, 7.883, 10.766], [1.913, 1.103, 10.522], [5.783, 1.104, 12.014], [7.059, 4.08, 12.137], [5.762, 7.767, 12.033], [-1.922, 8.484, 12.135], [1.903, 1.104, 12.014], [3.843, 4.461, 12.012], [-1.923, 5.548, 8.818], [1.923, 7.767, 12.033], [0.626, 4.079, 12.137], [9.608, 1.14, 12.577], [-1.922, 5.546, 12.727]], "held_atoms": [0, 1, 2, 3, 4, 5, 6, 7, 8, 9, 10, 11, 12, 13, 14, 15, 16, 17, 18, 19, 20, 21, 22, 23, 24, 25, 26], "kicked_atoms": [72], "direction_of_the_kick": [0, 0, 1], "moves_of_over_0.2_Å_by_the_end_of_the_trial_at_4.902_eV": {"Si 44": [-0.03, -0.02, 0.2], "Si 46": [0.0, 0.06, 0.23], "Si 47": [0.05, -0.04, 0.24], "Si 50": [-0.05, -0.04, 0.24], "Si 59": [0.0, -0.01, 0.33], "Cl 72": [0.0, 0.0, 2.87]}}, "run_times": ["r²SCAN relaxation in VASP (74 atoms): 296 s on 32 vCPUs (AMD EPYC).", "single point in VASP (r²SCAN), 7 runs (73 to 74 atoms): 60 to 337 s each on 32 vCPUs (AMD EPYC, Intel Xeon).", "single points of a free atom or molecule in VASP, in several spin states (r²SCAN) (1 atoms): 31 s on 16 vCPUs (AMD EPYC).", "a leg of a r²SCAN trajectory in VASP, 3 runs (74 atoms): 2,176 to 4,635 s each on 32 vCPUs (AMD EPYC, Intel Xeon).", "single points in VASP (r²SCAN, r²SCAN+rVV10, PBEsol, RPBE), 2 runs (73 to 74 atoms): 164 to 168 s each on 32 vCPUs (AMD EPYC, Intel Xeon).", "single points of a free atom or molecule in VASP, in several spin states (r²SCAN, r²SCAN+rVV10, PBEsol, RPBE) (1 atoms): 41 s on 16 vCPUs (AMD EPYC).", "r²SCAN single point in VASP, with Bader's charges by critic2 (74 atoms): 101 s on 32 vCPUs (AMD EPYC).", "single points in VASP (r²SCAN, HSE06), 2 runs (73 to 74 atoms): 1,001 to 2,896 s each on 32 vCPUs (AMD EPYC).", "single points of a free atom or molecule in VASP, in several spin states (r²SCAN, HSE06) (1 atoms): 42 s on 16 vCPUs (Intel Xeon)."]}